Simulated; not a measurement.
{"formula": "LuGaO3", "space_group": "P6_3cm", "property": "Seebeck coefficient against doping and temperature", "of": {"carriers": "electrons"}, "method": {"name": "Boltzmann equation at a constant relaxation time, on HSE06's bands with spin–orbit coupling, as our own script fitted them to its levels and r²SCAN's", "program": "The DFT code and BoltzTraP2 26.3.1", "known_error": "In our only tests with gaps over 1 eV in r²SCAN, on three oxides and TiCoSb, whose gaps reach 2.2 eV, it fell short of all 14 measured coefficients, typically by a third."}, "notes": ["BoltzTraP2 interpolated the bands from 76 k-points that symmetry leaves distinct, and misses further points near the edges by about 4 meV.", "Each mass is that of one parabolic band with as many electrons and the same conductivity or Seebeck coefficient.", "The values without an axis are for grains of all orientations side by side.", "While one sign of carrier conducts, the coefficient depends on how the relaxation time changes with energy, and not on its length. The second set of values has scattering in proportion to the density of states, which in doped crystals missed measurements by more, nearly always falling short, and sometimes had the wrong sign.", "The highest power factor is sought among the dopings of 10¹⁷ to 10²¹ per cm³ that give the coefficient the carriers' own sign, and leave the Fermi level within 0.5 eV of the gap.", "Doping only moves the Fermi level in the static crystal's bands, which is crude at 10²¹ per cm³. Phonon drag and polarons are left out, and whether the crystal can be so doped or so heated isn't calculated.", "The remaining notes are on the crystal's structure and ground state.", "The gap in r²SCAN is typically 20 to 30% too narrow, by our tests."], "caution": "Some of these results are doubtful; see the notes after them.", "values": {"net_doping_per_cm3": [1e+18, 1e+19, 1e+20, 1e+21], "seebeck_coefficient_microvolt_per_K": {"300 K": [-364, -175, -51, null], "600 K": [-451, -257, -99, null], "900 K": [-506, -311, -138, null]}, "seebeck_coefficient_with_scattering_by_density_of_states_microvolt_per_K": {"300 K": [-321, -138, -27, null], "600 K": [-403, -210, -61, null], "900 K": [-453, -258, -93, null]}, "seebeck_coefficient_by_axis_microvolt_per_K": {"a": {"300 K": [-364, -176, -51, null], "600 K": [-453, -259, -97, null], "900 K": [-506, -311, -135, null]}, "c": {"300 K": [-364, -173, -50, null], "600 K": [-448, -253, -103, null], "900 K": [-507, -311, -144, null]}}, "conductivity_over_relaxation_time_1e18_per_ohm_m_s": {"300 K": [0.077, 0.77, 6.9, null], "600 K": [0.075, 0.74, 6.8, null], "900 K": [0.071, 0.71, 6.7, null]}, "conductivity_over_relaxation_time_by_axis_1e18_per_ohm_m_s": {"a": {"300 K": [0.079, 0.79, 7.3, null], "600 K": [0.077, 0.77, 7.2, null], "900 K": [0.074, 0.74, 7.0, null]}, "c": {"300 K": [0.074, 0.74, 6.0, null], "600 K": [0.07, 0.69, 6.1, null], "900 K": [0.066, 0.66, 6.2, null]}}, "fermi_level_above_the_conduction_band_bottom_eV": {"300 K": [-0.04, 0.03, 0.2, null], "600 K": [-0.14, -0.01, 0.19, null], "900 K": [-0.26, -0.08, 0.17, null]}, "conductivity_mass_in_electron_masses": {"300 K": [0.37, 0.36, 0.41, null], "600 K": [0.38, 0.38, 0.41, null], "900 K": [0.39, 0.4, 0.42, null]}, "seebeck_mass_in_electron_masses": {"300 K": [0.37, 0.36, 0.37, null], "600 K": [0.36, 0.36, 0.38, null], "900 K": [0.37, 0.37, 0.39, null]}, "highest_power_factor_over_relaxation_time_1e10_W_per_m_K2_s": {"300 K": 2.5, "600 K": 6.7, "900 K": 13}, "doping_at_that_power_factor_per_cm3": {"300 K": 2e+19, "600 K": 6e+19, "900 K": 1e+20}, "seebeck_coefficient_at_that_power_factor_microvolt_per_K": {"300 K": -139, "600 K": -123, "900 K": -124}, "gap_of_these_bands_eV": 4.59}, "structure": {"cell": {"a": 5.933, "c": 11.615}, "sites": [["Lu", "2a", 0, 0, 0], ["Lu", "4b", "1/3", "2/3", 0.0426], ["Ga", "6c", 0.3342, 0, 0.2751], ["O", "2a", 0, 0, 0.2988], ["O", "4b", "1/3", "2/3", 0.2552], ["O", "6c", 0.3048, 0, 0.112], ["O", "6c", 0.3615, 0, 0.4369]], "relaxed_in": "r²SCAN", "starting_structure": "a calculated one from the Materials Project"}, "ground_state": {"method": "r²SCAN", "program": "dft", "energy_above_hull_meV_per_atom": 12, "magnetic_order": "none"}, "notes_on_the_results": {"notes": ["The bands are r²SCAN's, corrected by a fit to HSE06's own levels at 47 k-points. Near the edges the fit misses a point that is left out of it by about 17 meV, on average.", "The bands have a gap of 4.59 eV, against a gap of 3.12 eV in r²SCAN with spin–orbit coupling.", "Within 0.3 eV of their bottom, the conduction bands have minima at Γ (one valley). Near the valence band's top the fit misses one of HSE06's own levels by 73 meV.", "A null Seebeck coefficient at one doping is where the Fermi level would lie over 0.5 eV beyond the gap, which wasn't calculated."]}, "run_times": {"this_property": ["r²SCAN+SOC single point with band energies, 5 runs (30 atoms, 32 k-points): from 59 s (bands at 24 k-points) to 85 s (bands at 31 k-points) on 16 vCPUs, summing to 5.7 min.", "Gaussian-process model of a hybrid's correction to the bands, 4 runs: 1 to 2 s each on 4 vCPUs (Intel Xeon), summing to 6 s.", "HSE06+SOC single point with band energies, 7 runs (30 atoms, 18 k-points, light settings): from 7.8 min (bands at 5 k-points) to 14 min (bands at 6 k-points) on 16 vCPUs, summing to 79 min.", "BoltzTraP2, band interpolation and Boltzmann transport (30 atoms, 70 bands, 76 irreducible k-points): 11 s on 4 vCPUs (Intel Xeon).", "BoltzTraP2, band interpolation and search for valleys (30 atoms, 70 bands, 76 irreducible k-points): 2 s on 4 vCPUs (Intel Xeon).", "Together these used 23 vCPU-hours."]}}